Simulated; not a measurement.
{"material": "Al0.83Sc0.17N with Gd on 12.5% of the cation sites, stress-free", "wanted": "its permittivity, stiffness and piezoelectric constants", "series": ["Wurtzites with 6 Gd on cation sites, in a cell of 48 formula units, stress-free: the host changes", "Al0.83Sc0.17N with 6 X on cation sites, in a cell of 48 formula units, stress-free: the element X changes", "Al0.83Sc0.17N with n Gd on cation sites, in a cell of 48 formula units, stress-free: the number n changes"], "method": "Plane-wave PAW DFT in our DFT code, at 0 K, in a neutral periodic cell of 48 formula units, Al34Sc8Gd6N48, with a smooth cutoff centred at 570 eV (510 in HSE06). Structures were searched with the learned potential PET-MAD, and relaxed on the forces of r²SCAN+rVV10. The cations are in one fixed quasi-random arrangement. The cell's a and c are relaxed, and it keeps its hexagonal shape. The 4f shell of Gd is held in the core. Values in r²SCAN, PBEsol, LDA and HSE06 are each relaxed again in that functional, on its own lattice. Gaps are between the last filled and the first empty level on four k-points that include Γ, after a search for lower electronic states. Optical permittivities and Born charges are by perturbation theory, on k-points that our DFT code refines. The ions' harmonic response, the stiffness and the Berry phases are by finite differences on the k-point (¼, ¼, ¼), and in HSE06 on those four points.", "definitions": "Permittivities are relative and at fixed strain, stiffnesses are at fixed field, and piezoelectric constants are the proper ones. All are those of one domain, with no part from moving walls, hopping defects or a change of phase. Axis 3 is c, from a cation to the anion that it bonds along c, and the tensors are averaged about it. d33f = e33/C33 and e31f = e31 − e33·C13/C33 are a clamped film's, kt² = e33²/(e33² + ε₀·ε33·C33), and the sound speed is the longitudinal one at open circuit. The effective polar frequency is that at which one vibration with all the Born charges' strength would give the ions' part of the permittivity. The shifts are means along axis 3, for a field or a strain along it, and linearity is tested only there. Coordinations are Hoppe's effective ones.", "known_errors": ["Mean errors of r²SCAN+rVV10 against measurements at room temperature, with marks that were set beforehand: undoped wurtzites' stiffness, 5% on 15 values (mark 10%); undoped wurtzites' piezoelectric constants, 17% on 6 values (mark 20%); undoped wurtzites' static permittivity, 8% on 5 values (mark 15%); AlScN's stiffness, 5% on 14 values (mark 10%) and 8% on 6 changes with doping (mark 50%); AlScN's piezoelectric constants e, 10% on 11 values (mark 20%) and 22% on 2 changes with doping (mark 50%); AlScN's piezoelectric constants d, 13% on 7 values (mark 30%); d33 in wurtzite alloys other than AlScN, 57% on 4 values (mark 30%), which misses; their gain in d33, 37% on 6 changes with doping (mark 50%); AlN alloys' coupling, 36% on 7 values (mark 30%) and 65% on 2 changes with doping (mark 50%), which misses; AlN alloys' sound speed, 6% on 5 values (mark 7%) and 20% on 3 changes with doping (mark 50%); AlN alloys' static permittivity, 19% on 8 values (mark 20%); wurtzites' optical permittivity, 12% on 11 values (mark 10%) and 37% on 5 changes with doping (mark 50%), which misses.", "For AlN and its alloys alone, the sizes were off by these amounts: static permittivity −35 to +15% (9 values); constants e −13 to +24% (14 values); constants d −22 to +28% (9 values); coupling −4 to +94% (7 values); stiffness −16 to +14% (19 values); optical permittivity −6 to −3% (3 values).", "Most alloys' measured values are films' or resonators', and laboratories differ by up to about half, so that error may not all be the method's. Strained films, GaN's piezoelectric constants and hosts other than AlN, GaN and ZnO weren't checked against measurements.", "Against denser k-meshes, in three alloys, the semilocal permittivities, stiffnesses and e33 moved by 0.2% at most, and the shears' e by under 2%.", "In 8 polar cells VASP, along our DFT code's patterns of shifts, differed on average by 12.6% in the ions' part of ε33, 1.2% in e33 and 0.3% in C33.", "In 12 nitride alloys, the standard deviation between two or three quasi-random arrangements was 0 to 8% in e33, 1 to 12% in d33f and 0 to 5% in ε33."], "phases": {"wurtzite": {"static_permittivity_33": {"r²SCAN+rVV10": 12.9, "r²SCAN": 12.92, "PBEsol": 13.76, "LDA": 13.53, "HSE06": 12.77}, "static_permittivity_11": {"r²SCAN+rVV10": 9.78, "r²SCAN": 9.81, "PBEsol": 10.32, "LDA": 10.14, "HSE06": 9.59}, "optical_permittivity_33": {"r²SCAN+rVV10": 5.25, "r²SCAN": 5.23, "PBEsol": 5.76, "LDA": 5.69, "HSE06": 5.01}, "optical_permittivity_11": {"r²SCAN+rVV10": 5.05, "r²SCAN": 5.03, "PBEsol": 5.51, "LDA": 5.46, "HSE06": 4.82}, "e33_C_per_m2": {"r²SCAN+rVV10": 2.16, "r²SCAN": 2.08, "PBEsol": 2.29, "LDA": 2.4, "HSE06": 2.17}, "e31_C_per_m2": {"r²SCAN+rVV10": -0.71, "r²SCAN": -0.68, "PBEsol": -0.73, "LDA": -0.77, "HSE06": -0.7}, "e15_C_per_m2": {"r²SCAN+rVV10": -0.32, "r²SCAN": -0.3, "PBEsol": -0.33, "LDA": -0.34, "HSE06": -0.31}, "d33_pm_per_V": {"r²SCAN+rVV10": 15.7, "r²SCAN": 14.8, "PBEsol": 19.3, "LDA": 20.1, "HSE06": 15.9}, "d31_pm_per_V": {"r²SCAN+rVV10": -6.2, "r²SCAN": -5.8, "PBEsol": -7.6, "LDA": -7.8, "HSE06": -6.2}, "d15_pm_per_V": {"r²SCAN+rVV10": -3.5, "r²SCAN": -3.3, "PBEsol": -3.8, "LDA": -3.9, "HSE06": -3.3}, "d33f_pm_per_V": {"r²SCAN+rVV10": 9.16, "r²SCAN": 8.76, "PBEsol": 10.68, "LDA": 10.87, "HSE06": 9.25}, "e31f_C_per_m2": {"r²SCAN+rVV10": -1.85, "r²SCAN": -1.75, "PBEsol": -2.04, "LDA": -2.18, "HSE06": -1.85}, "thickness_coupling_kt2_percent": {"r²SCAN+rVV10": 14.8, "r²SCAN": 13.7, "PBEsol": 16.7, "LDA": 17.9, "HSE06": 15.1}, "C33_GPa": {"r²SCAN+rVV10": 236, "r²SCAN": 237, "PBEsol": 214, "LDA": 221, "HSE06": 234}, "C11_GPa": {"r²SCAN+rVV10": 284, "r²SCAN": 284, "PBEsol": 270, "LDA": 282, "HSE06": 286}, "C12_GPa": {"r²SCAN+rVV10": 145, "r²SCAN": 141, "PBEsol": 141, "LDA": 150, "HSE06": 142}, "C13_GPa": {"r²SCAN+rVV10": 124, "r²SCAN": 122, "PBEsol": 123, "LDA": 130, "HSE06": 124}, "C44_GPa": {"r²SCAN+rVV10": 91, "r²SCAN": 92, "PBEsol": 86, "LDA": 89, "HSE06": 93}, "sound_speed_along_c_km_per_s": {"r²SCAN+rVV10": 8.09, "r²SCAN": 8.08, "PBEsol": 7.8, "LDA": 7.88, "HSE06": 8.07}, "gap_eV": {"r²SCAN+rVV10": 3.52, "r²SCAN": 3.55, "PBEsol": 3.03, "LDA": 3.11, "HSE06": 4.31}, "lattice_constants_A": {"r²SCAN+rVV10": [3.282, 5.07], "r²SCAN": [3.285, 5.085], "PBEsol": [3.286, 5.059], "LDA": [3.262, 5.01], "HSE06": [3.285, 5.069]}, "what_explains_them_in_r²SCAN+rVV10": {"c_over_a": 1.545, "mean_u": 0.3922, "least_and_most_buckling_of_a_column_A": [0.3, 0.67], "volume_per_cation_site_A3": 23.64, "density_g_per_cm3": 4.233, "by_element": {"Al": {"coordination": 3.9, "bond_A": 1.912, "bader_charge_e": 2.49, "born_charge_11_33_e": [2.63, 2.75], "shift_against_N_pm_per_MV_per_cm": 0.28, "shift_against_N_pm_per_percent_of_strain": 0.94}, "Gd": {"coordination": 4.1, "bond_A": 2.236, "bader_charge_e": 1.86, "born_charge_11_33_e": [3.09, 3.39], "shift_against_N_pm_per_MV_per_cm": 0.39, "shift_against_N_pm_per_percent_of_strain": 2.03}, "Sc": {"coordination": 3.9, "bond_A": 2.081, "bader_charge_e": 1.88, "born_charge_11_33_e": [3.07, 3.31], "shift_against_N_pm_per_MV_per_cm": 0.49, "shift_against_N_pm_per_percent_of_strain": 2.48}, "N": {"coordination": 3.6, "bond_A": 1.946, "bader_charge_e": -2.31, "born_charge_11_33_e": [-2.76, -2.93]}}, "largest_shear_stress_that_the_held_shape_leaves_GPa": 0.6, "effective_polar_frequency_11_33_per_cm": [583, 485], "ions'_part_of_the_permittivity_33": {"linear": 7.64, "between fields of ±1 MV/cm": 7.62}, "with_the_ions_clamped": {"e33_C_per_m2": -0.53, "C33_GPa": 372}, "ions'_part_of_e33_C_per_m2": {"linear": 2.69, "between strains of ±0.5%": 2.7}}}}, "changes": {"from": "AlN with Sc on 16.7% of the cation sites, stress-free", "the wurtzite phase's static permittivity along c": {"r²SCAN+rVV10": 1.98, "r²SCAN": 1.98, "PBEsol": 2.1, "LDA": 2.12, "HSE06": 1.91, "methods_agree_on_the_sign": "yes"}, "the wurtzite phase's e33, in C/m²": {"r²SCAN+rVV10": 0.17, "r²SCAN": 0.16, "PBEsol": 0.21, "LDA": 0.22, "HSE06": 0.16, "methods_agree_on_the_sign": "yes"}, "the wurtzite phase's d33 with its plane clamped, in pm/V": {"r²SCAN+rVV10": 2.18, "r²SCAN": 2.05, "PBEsol": 2.69, "LDA": 2.77, "HSE06": 2.14, "methods_agree_on_the_sign": "yes"}, "the wurtzite phase's thickness coupling kt², in %": {"r²SCAN+rVV10": 2.2, "r²SCAN": 1.9, "PBEsol": 2.9, "LDA": 3.0, "HSE06": 2.2, "methods_agree_on_the_sign": "yes"}, "the wurtzite phase's C33, in GPa": {"r²SCAN+rVV10": -49, "r²SCAN": -50, "PBEsol": -46, "LDA": -48, "HSE06": -49, "methods_agree_on_the_sign": "yes"}}, "r²SCAN+rVV10_structure_of_the_wurtzite_phase": {"cell_A": [[9.845, 0.0, 0.0], [0.0, 11.368, 0.0], [0.0, 0.0, 10.14]], "fractional_positions": {"Al": "0.0055 0.9995 0.0036; 0.1676 0.2415 0.0125; 0.9944 0.1578 0.2472; 0.1682 0.4092 0.2453; 0.9913 0.0016 0.4998; 0.0006 0.1507 0.7573; 0.0065 0.4916 0.0129; 0.1704 0.7581 0.9959; 0.1643 0.9276 0.2501; 0.0067 0.5107 0.5027; 0.1590 0.7611 0.5093; 0.0002 0.6779 0.7639; 0.1636 0.9218 0.7530; 0.3283 0.9971 0.0043; 0.4936 0.2470 0.9993; 0.3435 0.1629 0.2446; 0.5032 0.4027 0.2601; 0.5091 0.2370 0.5006; 0.3346 0.1515 0.7592; 0.3313 0.4943 0.0202; 0.4929 0.7613 0.9999; 0.5050 0.9249 0.2508; 0.5000 0.7554 0.5030; 0.4998 0.9200 0.7509; 0.8397 0.2427 0.0027; 0.6651 0.1642 0.2513; 0.6705 0.0045 0.5015; 0.8300 0.2352 0.5020; 0.6673 0.1584 0.7488; 0.8317 0.7639 0.9958; 0.8293 0.9318 0.2488; 0.6597 0.4978 0.5030; 0.6648 0.6828 0.7618; 0.8381 0.9211 0.7581", "Gd": "0.1697 0.2423 0.4876; 0.1744 0.4137 0.7620; 0.0022 0.6746 0.2340; 0.8395 0.4113 0.7309; 0.6615 0.4951 0.9870; 0.8198 0.7524 0.5068", "Sc": "0.3391 0.9894 0.4916; 0.4950 0.4083 0.7311; 0.3342 0.6811 0.2424; 0.3385 0.5124 0.4739; 0.3365 0.6765 0.7438; 0.6639 0.0039 0.9923; 0.8343 0.4031 0.2579; 0.6555 0.6704 0.2383", "N": "0.0007 0.0004 0.1901; 0.1685 0.2396 0.2061; 0.9781 0.1558 0.4314; 0.1564 0.4308 0.4346; 0.9991 0.9946 0.6915; 0.1674 0.2213 0.7095; 0.0035 0.1612 0.9486; 0.1707 0.4106 0.9835; 0.0073 0.4826 0.1953; 0.1792 0.7785 0.1774; 0.0137 0.6679 0.4530; 0.1471 0.9186 0.4385; 0.0101 0.5285 0.6880; 0.1534 0.7639 0.7000; 0.0018 0.6657 0.9596; 0.1661 0.9206 0.9415; 0.3349 0.0018 0.1971; 0.5036 0.2465 0.1891; 0.3634 0.1578 0.4273; 0.5131 0.3986 0.4524; 0.3329 0.9931 0.6991; 0.4989 0.2247 0.6883; 0.3322 0.1597 0.9516; 0.4655 0.4025 0.9371; 0.3403 0.4887 0.2133; 0.4967 0.7727 0.1831; 0.3278 0.6990 0.4543; 0.5238 0.9109 0.4391; 0.3418 0.5108 0.6737; 0.5156 0.7644 0.6902; 0.3331 0.6616 0.9604; 0.4826 0.9168 0.9378; 0.6627 0.0072 0.1962; 0.8313 0.2302 0.1893; 0.6685 0.1646 0.4414; 0.8341 0.4145 0.4737; 0.6685 0.9957 0.7001; 0.8366 0.2160 0.6863; 0.6660 0.1836 0.9361; 0.8604 0.4023 0.9558; 0.6569 0.4880 0.2059; 0.8170 0.7761 0.1865; 0.6326 0.6502 0.4406; 0.8302 0.9369 0.4364; 0.6559 0.5230 0.7011; 0.8343 0.7566 0.7283; 0.6615 0.6927 0.9500; 0.8480 0.9230 0.9434"}}, "run_times": ["one phase's search with PET-MAD, and its r²SCAN+rVV10 relaxations in our DFT code, 2 runs (96 atoms): 155 to 244 s each on 8 vCPUs (AMD EPYC).", "r²SCAN+rVV10 relaxations and responses to fields and strains, for 1 phase, in our DFT code (96 atoms): 715 s on 16 vCPUs (AMD EPYC).", "the phases relaxed again in r²SCAN, in our DFT code, with steps from PET-MAD (96 atoms): 48 s on 8 vCPUs (AMD EPYC).", "r²SCAN relaxations and responses to fields and strains, for 1 phase, in our DFT code (96 atoms): 658 s on 16 vCPUs (AMD EPYC).", "the phases relaxed again in PBEsol, in our DFT code, with steps from PET-MAD (96 atoms): 42 s on 8 vCPUs (AMD EPYC).", "PBEsol relaxations and responses to fields and strains, for 1 phase, in our DFT code (96 atoms): 440 s on 16 vCPUs (AMD EPYC).", "the phases relaxed again in LDA, in our DFT code, with steps from PET-MAD (96 atoms): 60 s on 8 vCPUs (AMD EPYC).", "LDA relaxations and responses to fields and strains, for 1 phase, in our DFT code (96 atoms): 217 s on 16 vCPUs (AMD EPYC).", "HSE06 relaxations and responses to fields and strains, for 1 phase, in our DFT code (96 atoms): 167 s on one H200."]}